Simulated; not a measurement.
{"formula": "Ta2RuB2", "space_group": "P4/mnc", "property": "Bader charges", "method": {"name": "r²SCAN, with Bader's analysis of the density", "program": "our DFT code", "known_error": "In our tests on over 100 crystals, our DFT code's and VASP's mean charges of an element differed by 0.01 e in the median, and by about 0.3 e at most, in perchlorates, where our DFT code's match a calculation with all the electrons."}, "notes": ["A Bader charge is not an oxidation state: in a salt it's usually smaller, and in an alloy it also counts how the atoms share the space.", "Our own script averages the atoms' charges, and gives any maximum of the density on a bond between two like atoms of a non-metal or metalloid to those atoms.", "Electrons between the atoms, as in an electride, count as an atom's unless the density has a maximum there.", "The values leave out spin–orbit coupling."], "values": {"mean_charges_e": {"Ta": 1.48, "Ru": -0.72, "B": -1.12}, "mean_basin_volumes_Å3": {"Ta": 11.9, "Ru": 15.5, "B": 9.7}}, "structure": {"cell": {"a": 5.879, "c": 6.804}, "sites": [["Ta", "8h", 0.1665, 0.3139, 0], ["Ru", "4e", 0, 0, 0.2777], ["B", "8g", 0.1132, 0.6132, 0.25]], "relaxed_in": "r²SCAN", "starting_structure": "a calculated one from the Open Quantum Materials Database"}, "ground_state": {"method": "r²SCAN", "program": "our DFT code", "energy_above_hull_meV_per_atom": 31, "magnetic_order": "none"}, "run_times": {"this_property": ["Our DFT code, r²SCAN single point with Bader charges (20 atoms, 360 k-points): 25 s on 16 vCPUs (Intel Xeon)."]}}